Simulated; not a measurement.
{"formula": "HfRuPtCu", "space_group": "Pmmm", "property": "magnetic ground state among collinear orders", "method": {"name": "r²SCAN", "program": "dft", "known_error": "On metals with no moment on V to Ni or in an f shell in our tests, it told rightly whether a magnet has a net moment or is an antiferromagnet in 4 of 7, gave moments to 7 of 18 that have no magnetic order, and made weak magnets' moments several times too large. Its competing phases and elements may have used any of our builds. Put on one zero, their energies agreed within 0.13 meV per atom in nine of ten, but about one magnetic run in fifty ended in another state."}, "notes": ["The moments are spins alone, and a site's is that within a sphere whose radius is about 0.4 of its atom's shortest bond.", "The values with spin–orbit coupling rest on a further run, with no atom moved and the spins started along c. All the others leave it out.", "The magnetic orders were compared without spin–orbit coupling, which is strong on Ru, and can change which is lowest."], "caution": "Some of these results are doubtful; see the notes after them.", "values": {"magnetic_order": "ferromagnetic", "kind_of_order_is_decided_in_this_method": true, "net_moment_μB_per_formula_unit": 0.4, "magnetisation_T": 0.077, "site_moments_μB": {"Ru": 0.35, "Pt": 0.04, "Cu": 0.04}, "spin_polarisation_at_fermi_level_percent": -49, "with_spin_orbit": {"sizes_of_spin_moments_μB": {"Ru": 0.35}, "net_spin_moment_μB_per_formula_unit": 0.4}, "without_it_on_the_same_k_points": {"sizes_of_spin_moments_μB": {"Ru": 0.35}, "net_spin_moment_μB_per_formula_unit": 0.4}, "list_of_orders": [{"order": "parallel spins", "energy_meV_per_magnetic_atom": 0}, {"order": "no moments", "energy_meV_per_magnetic_atom": 4.0}]}, "structure": {"cell": {"a": 3.682, "b": 3.946, "c": 4.12}, "sites": [["Hf", "1a", 0, 0, 0], ["Ru", "1f", 0.5, 0.5, 0], ["Pt", "1d", 0.5, 0, 0.5], ["Cu", "1g", 0, 0.5, 0.5]], "relaxed_in": "r²SCAN", "starting_structure": "a calculated one from the Alexandria database"}, "ground_state": {"method": "r²SCAN", "program": "dft", "energy_above_hull_meV_per_atom": 75}, "notes_on_the_results": {"notes": ["By their coarse meshes of k-points, the list's energies can be several meV off.", "The polarisation is averaged over about 0.1 eV, and is negative since it favours the minority spin.", "DFT often gives a metal weak moments that the real one lacks, so this one's may not be real.", "This is the lowest state found from nine collinear starts. The list's distances and energies, per Ru, are from rougher runs with fewer k-points, on the structure relaxed from parallel spins. With the two compared states relaxed and with the full k-points, the best other state lies 4.5 meV per Ru higher."]}}